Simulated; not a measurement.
{"step": "Al(CH3CH(CH3)O)Cl* → AlCl* + CH3CH(CH3)O*", "face": "Al₃Ti(110)", "about": "Part of a network of reactions for the thermal atomic layer deposition of Al3Ti on itself. The slab was cut from the crystal at rev-vdW-DF2's lattice (a = 3.833, c = 8.610 Å), and is 8.1 Å thick, with its lowest 57% of atoms held and Al outermost. In rev-vdW-DF2 it had the lowest surface energy of 23 endings of 9 low-index faces that aren't polar, each in its smallest cell, at chemical potentials midway between those of the film's equilibria with its two neighbouring solids. In rev-vdW-DF2's tests of this slab with Cl, CO and an adatom, a finer k-mesh than the energies' moved an energy of adsorption by up to 0.03 eV (1.9%), a wider cell (where the site was the same) by 0.007 eV (0.5%), and more held layers by 0.07 eV (4.5%), where the percentages are of those energies' mean size.", "method": "Plane-wave PAW DFT in our DFT code. rev-vdW-DF2 made the structures and vibrations, from starts that learned potentials proposed, and r²SCAN+rVV10, optB88-vdW and RPBE are single points on those structures. optB88-vdW is close kin to rev-vdW-DF2, so their agreement shows little, and RPBE has no dispersion, so it binds large fragments too weakly. A star marks what is adsorbed. Each fragment is alone in its cell on a clean face, where a film that grows is crowded and rough. Energies are electronic, with no zero-point energy unless they say so. The slab is Al66Ti18, with its lowest 48 atoms held, in a cell of 1.40 nm² by 25 Å, with a dipole correction. Its k-mesh is 2×2 shifted for structures and 3×3 shifted for energies, which are extrapolated from a Gaussian smearing of 0.2 eV. Each energy had a search for lower electronic states. rev-vdW-DF2's also tested for a magnet, and the other methods have spin only where it found one. Wavenumbers are with the slab held still, so by the reduced mass the stretch of a bond to one of its atoms is too low, by up to about half where that atom is much the lighter. Reactants and products are each at their lowest found, and apart, from runs that aren't among those timed here. Atoms count as bonded within 1.22 times the sum of their covalent radii plus 0.1 Å, and hollows of different stacking aren't told apart.", "search": "The learned potential PET-MAD began 18 scans and 40 guesses with the bonds half made, and refined the lowest, which it also tried at 24 other places. Another learned potential climbed from 32 copies of the lowest tops. DFT tried 4 of the lowest paths, and a lower one may exist. Moves between sites and conformers are taken to be faster than the step. One calculator jumped between all these structures, which is the likely cause of any warning on its trajectory's energy.", "known_errors": ["Against 15 barriers of small molecules on Ru, Rh, Ir and NiAl, derived from measurements (three are those of functionals that match molecular beams, one of them RPBE), the mean absolute error was 0.41 eV (46% of the mean size) in rev-vdW-DF2, 0.50 (55%) in r²SCAN+rVV10, 0.35 (39%) in optB88-vdW and 0.16 (18%) in RPBE. On average rev-vdW-DF2 put the 7 from the gas 0.56 eV (77%) too low, the 5 splittings on the surface 0.29 eV (31%) too low and the 3 recombinations 0.28 eV (22%) too high. In rev-vdW-DF2, 29 differences between them of over 0.2 eV (0.87 on average) were 58% off, and 86% had the right sign. So rev-vdW-DF2 missed our pass mark (0.2 eV and 25%, with differences under 50% off and 85% right in sign). RPBE met it. Trends between faces are barely tested. No measured case had a halogen, a precursor or a large ligand, or was on Mo or a silicide.", "In all 26 whole reactions that were checked against tabulated enthalpies (of metal halides, carbonyls and RuO₄), all four methods put the way from the gaseous precursor to the film too far uphill, by a mean 1.6 to 1.9 eV a molecule (47% to 57% of the mean size). Their spread doesn't show this error, and how it's shared among the steps is unknown.", "A random 162 steps were searched again on PET-MAD alone, about three times as hard and from another seed. In rev-vdW-DF2 its top was over 0.1 eV lower (about 14% of a typical barrier) in 24, and that much higher in 11. Only 10 of the lower ones were converged saddles that lead to the products, and those were at most 0.5 eV lower.", "As a test of the program alone, VASP made r²SCAN+rVV10 single points on the same structures for 1099 steps of smaller fragments without spin. Its barriers differed from our DFT code's by a mean 0.004 eV (0.6% of their mean size), and by at most 0.03."], "outcome": "The top is a saddle that was converged on DFT's forces, with a negative curvature along its mode. DFT relaxations from its two sides gave the structures before and after it. Those could stop at 0.05 eV/Å, so either may be a shelf and no true minimum.", "top_above_the_reactants_eV": {"rev-vdW-DF2": 0.72, "r²SCAN+rVV10": 0.74, "optB88-vdW": 0.73, "RPBE": 0.73, "range": "0.02 eV, 3% of their mean size (0.02 eV without RPBE)"}, "reaction_energy_eV": {"rev-vdW-DF2": 0.54, "r²SCAN+rVV10": 0.58, "optB88-vdW": 0.57, "RPBE": 0.49, "range": "0.09 eV, 17% of their mean size (0.04 eV without RPBE)", "signs": "agree"}, "rates": {"about": "By transition-state theory, at kT/h over the highest in free energy of the top and the two sides, with no tunnelling, diffusion or count of equivalent paths. Where two fragments meet, a constant is per site, and is to be multiplied by both coverages. The adsorbate's atoms vibrate harmonically on a rigid slab, with imaginary modes and those under 50 cm⁻¹ raised to that, which understates the entropy of what is loosely bound.", "°C": [200, 300, 400], "forward": {"rev-vdW-DF2_zero_point_change_to_the_top_eV": -0.03, "rev-vdW-DF2_prefactor_over_the_top_at_300_°C_per_s": "3.4e+12", "log10_rate_constant_per_s": {"rev-vdW-DF2": [5.2, 6.5, 7.4], "r²SCAN+rVV10": [5.0, 6.3, 7.2], "optB88-vdW": [5.0, 6.4, 7.3], "RPBE": [5.0, 6.4, 7.3], "range": [0.2, 0.2, 0.2], "range_without_RPBE": [0.2, 0.2, 0.2]}}, "backward": {"rev-vdW-DF2_zero_point_change_to_the_top_eV": 0.0, "rev-vdW-DF2_prefactor_over_the_top_at_300_°C_per_s": "1.3e+12", "log10_rate_constant_per_s": {"rev-vdW-DF2": [10.3, 10.6, 10.8], "r²SCAN+rVV10": [10.4, 10.7, 10.9], "optB88-vdW": [10.4, 10.7, 10.9], "RPBE": [9.6, 10.0, 10.3], "range": [0.8, 0.7, 0.6], "range_without_RPBE": [0.1, 0.1, 0.1]}}}, "in_rev-vdW-DF2": {"apart": {"Al(CH3CH(CH3)O)Cl*": "Al to 4 Al and 1 Ti; O to 1 Al", "AlCl*": "Al to 4 Al and 1 Ti", "CH3CH(CH3)O*": "O to 2 Al"}, "along_the_path": {"before": {"eV_against_the_top_on_the_structures_mesh": -0.37, "parting_Al1–O12_Å": 2.0, "bonded": "Al to 4 Al and 1 Ti; O to 2 Al"}, "top": {"eV_against_the_top_on_the_structures_mesh": 0.0, "parting_Al1–O12_Å": 3.48, "bonded": "Al to 5 Al and 1 Ti; O to 2 Al"}, "after": {"eV_against_the_top_on_the_structures_mesh": -0.23, "parting_Al1–O12_Å": 5.84, "bonded": "Al to 4 Al and 1 Ti; O to 2 Al"}}, "at_the_top": {"bonds_to_the_slab_Å": {"Al1–Al(s)": [2.55, 2.66, 2.69, 2.99, 3.0], "Al1–Ti(s)": [3.18], "O12–Al(s)": [1.89, 1.91]}, "own_bonds_Å": {"C2–C6": 1.52, "C6–C8": 1.52, "C6–O12": 1.47, "Al1–Cl13": 2.15}, "bader_charge_e": -1.32, "bader_charges_e": {"Al1": 0.47, "C2": 0.02, "C6": 0.43, "C8": 0.01, "O12": -1.46, "Cl13": -0.82}, "work_function_eV": {"clean": 4.3, "with_it": 4.31}, "d_band_centre_of_the_bonded_atoms_when_clean_eV": 1.23, "largest_move_of_a_slab_atom_Å": 0.32, "wavenumbers_cm-1": "41 48 51 68 71 87 157 173 199 206 230 234 279 394 488 500 523 787 891 905 921 1077 1132 1154 1301 1319 1354 1369 1428 1428 1441 1451 2849 2931 2934 2998 3001 3016 3021", "structure_Å": "Al1 0.00 0.00 1.08; C2 -3.56 2.98 3.44; H3 -3.72 3.69 4.27; H4 -4.52 2.87 2.91; H5 -3.27 2.00 3.86; C6 -2.48 3.50 2.51; H7 -2.80 4.46 2.06; C8 -1.14 3.66 3.19; H9 -1.22 4.39 4.01; H10 -0.38 4.04 2.48; H11 -0.79 2.71 3.61; O12 -2.35 2.54 1.40; Cl13 0.29 -0.03 3.21; Ti(s) -2.19 0.00 -1.22; Al(s) 0.52 -0.03 -1.41; Al(s) 1.78 -2.15 0.02; Al(s) -0.91 2.34 0.14; Al(s) -0.90 -2.26 0.01; Al(s) 1.76 2.18 0.03; Al(s) -3.66 2.22 0.09"}}, "doubts": ["Some of these results are doubtful; see the notes after them."], "notes_on_the_results": {"doubts": ["On a rigid slab the saddle has no imaginary mode, so its lowest one is left out of the rates."]}, "run_times": ["a search for a fragment's poses with the learned potential PET-MAD (97 atoms): 700 s on 16 vCPUs (Intel Xeon).", "a search for a step's saddles with the learned potential PET-MAD (97 atoms): 1,342 s on 16 vCPUs (Intel Xeon).", "rev-vdW-DF2 search for a saddle and its ends in our DFT code, with the learned potential PET-MAD choosing the steps, 2 runs (97 atoms): 402 to 709 s each on 16 vCPUs (AMD EPYC).", "rev-vdW-DF2 relaxation of a slab in our DFT code (84 atoms): 22 s on 16 vCPUs (AMD EPYC).", "rev-vdW-DF2 single point on a slab in our DFT code, with a search for lower electronic states, 3 runs (84 to 97 atoms): 16 to 228 s each on 16 vCPUs (AMD EPYC).", "r²SCAN+rVV10 single point on a slab in our DFT code, with a search for lower electronic states, 2 runs (84 to 97 atoms): 87 to 147 s each on 16 vCPUs (AMD EPYC).", "optB88-vdW single point on a slab in our DFT code, with a search for lower electronic states, 2 runs (84 to 97 atoms): 23 to 71 s each on 16 vCPUs (AMD EPYC).", "RPBE single point on a slab in our DFT code, with a search for lower electronic states, 2 runs (84 to 97 atoms): 21 to 56 s each on 16 vCPUs (AMD EPYC, Intel Xeon).", "searches for saddles and their ends with a learned potential, and not DFT (97 atoms): 14 s on one shared H100.", "rev-vdW-DF2 force constants of an adsorbate by finite differences in our DFT code, 3 runs (97 atoms): 405 to 565 s each on 16 vCPUs (AMD EPYC, Intel Xeon)."]}